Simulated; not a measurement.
{"formula": "Hf2Zn", "space_group": "I4/mcm", "property": "orbital make-up of the electronic states", "method": {"name": "r²SCAN, with Löwdin's projections of the states", "program": "our DFT code", "known_error": "In our tests on 61 crystals, our DFT code and VASP agreed within 0.05 eV on a centre and 1 point on a share nine times in ten, but another choice of orbitals often changes a share by 10 to 60% of itself, and typically moves a centre by 0.1 eV, or by 0.3 for an early metal's d and 0.7 for a metal's p."}, "notes": ["Our DFT code projects the states on free atoms' orbitals, made orthogonal by Löwdin's method, and our own script averages over energy, so counts and shares are approximate.", "A shell's centre is the mean energy of the middle 80% of its filled states, over all its element's atoms, and its marks are the means around their 10% and 90% points. Its count includes its share of the bonds, so a formally empty shell has one too.", "In our tests against measurement (in arXiv:1505.05245 and arXiv:2007.11150), r²SCAN put the d states of Zn and Cd 1.6 to 3.2 eV too high.", "Energies are from the Fermi level, and states are counted down to −17 eV. A shell may have gaps between its marks, so its centre is a mean and needn't be a level. Weight in a distant band can pull a mark far out, and the centre too.", "Densities of states are of both spins, and are converged to about 5%, except beside narrow peaks and in dips. Those at the Fermi level are averaged over about 0.1 eV, so beside a steep edge they take in its tail.", "The rest of the states lies in shells that aren't named, such as most elements' outer s, or in no orbital, as between the atoms. Most metals' empty p shells aren't projected on, so their neighbours' counts and shares take in part of that weight.", "These states are calculated without spin–orbit coupling, which would split Hf 5d."], "caution": "The crystal's structure or ground state is in some doubt; see the notes after the results.", "structure": {"cell": {"a": 6.921, "c": 4.817}, "sites": [["Hf", "8h", 0.1505, 0.6505, 0], ["Zn", "4a", 0, 0, 0.25]], "relaxed_in": "r²SCAN", "starting_structure": "a calculated one from the Alexandria database"}, "values": {"filled_shells": {"Hf 5d": {"electrons_per_atom": 3.3, "centre_eV": -1.42, "lower_mark_eV": -4.2, "upper_mark_eV": -0.3}, "Zn 3d": {"electrons_per_atom": 9.9, "centre_eV": -7.33, "lower_mark_eV": -7.8, "upper_mark_eV": -6.9}}, "states_at_the_fermi_level_per_eV_per_atom": 0.72, "mean_states_per_eV_per_atom_in_ranges_from_the_fermi_level": {"−1.5 to 0 eV": 1.06, "−0.3 to 0 eV": 0.82, "0 to 0.3 eV": 0.68, "0 to 1.5 eV": 0.68}, "shares_at_the_fermi_level_percent": {"Hf 5d": 79, "Zn 3d": 1, "the rest": 20}, "states_at_the_fermi_level_per_eV_per_atom_of_its_element": {"Hf 5d": 0.85, "Zn 3d": 0.014}}, "ground_state": {"method": "r²SCAN", "program": "our DFT code", "energy_above_hull_meV_per_atom": 45, "magnetic_order": "none"}, "notes_on_the_results": {"notes": ["Within 1.5 eV of the Fermi level the density of states, per eV and atom and averaged over about 0.1 eV, is highest (1.34) at −0.65 eV. It stays above half of that from −1.73 to +0.18 eV, which reaches beyond those 1.5 eV. Within 1.5 eV of the Fermi level it is lowest (0.53) at +0.65 eV.", "The remaining notes are on the crystal's structure and ground state.", "The crystal lies 45 meV per atom above another structure of this formula, one from the Materials Project in space group I4/mmm."]}, "run_times": {"this_property": ["Our DFT code, r²SCAN single point with density of states (6 atoms, 9×9×9 k-mesh, 17×17×17 k-mesh for the density of states): 33 s on 16 vCPUs (Intel Xeon)."]}}